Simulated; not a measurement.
{"series": "A free film of HfO2 with faces that come from the fluorite cube's {100}, 8 layers of cations thick, at its crystal's own lattice, bare", "what_changes": "the phase and its face", "about": "These values are gathered from the members' own records, and the series may have further members that aren't given here. A pair of members is compared in the methods that have both. The methods disagree on it if two put it in opposite orders, each by more than any stated margin, and it's otherwise too close to tell if one is within that margin. Signs are counted likewise. A percentage is null where the mean size is within the margin. Agreement between methods doesn't show that they're right.", "quantities": [{"quantity": "the mean surface energy of its two faces, in J/m²", "methods_and_checks": ["Single points, in VASP unless another code is named, on r²SCAN+rVV10 structures that the learned potential PET-MAD searched, at 0 K with static nuclei. One-shot HSE06 is HSE06's energy and levels on r²SCAN+rVV10's orbitals, without self-consistency. r²SCAN+rVV10's bare surface energies, as means over Wulff shapes, against 17 measured on oxides, nearly all by calorimetry on powders: 28% off on average (our mark is 25%), and 7 are too large in size; the changes between them are 79% off (mark 50%), and 37 of 49 go the right way. This missed our marks. The measurements disagree too: monoclinic ZrO2 has 3.45 J/m² by its heat of solution (Radha et al., 2009), and 1.93 by that of adsorbing water (Drazin and Castro, 2015). r²SCAN+rVV10's shifts of the outer atoms, against 18 from diffraction on TiO2, Al2O3, MgO and ZnO: 64% off on average (our mark is 40%), and 12 are too large in size; 16 of 18 have the right sign. This missed our marks. A search with twice the effort, from another seed, found a lower form, by over 0.02 J/m², in 0 of 40 bare films that keep their phase. The largest gain was 0.00 J/m², or 0% of their mean surface energy. The records give the forms so found, but a film with no such start may have missed as much."], "members": [{"member": "antipolar orthorhombic (Pbca), (001)", "note": "It was cut through a plane of cations, which left at least one face grooved or stepped, with its outer plane only partly filled. Its layers here are equal groups of cations in order of their heights as cut, and one may span two planes.", "r²SCAN+rVV10": 2.21, "r²SCAN": 1.925, "PBEsol": 1.769, "LDA": 2.013, "one-shot HSE06": 1.752}, {"member": "antipolar orthorhombic (Pbca), (010)", "r²SCAN+rVV10": 2.23, "r²SCAN": 1.952, "PBEsol": 1.813, "LDA": 2.037, "one-shot HSE06": 1.761}, {"member": "antipolar orthorhombic (Pbca), (100)", "r²SCAN+rVV10": 2.371, "r²SCAN": 2.111, "PBEsol": 1.948, "LDA": 2.17, "one-shot HSE06": 1.956, "HSE06": 1.949}, {"member": "cubic (Fm-3m), (100)", "note": "It keeps its phase only while its symmetry is held.", "r²SCAN+rVV10": 2.977, "r²SCAN": 2.689, "PBEsol": 2.519, "LDA": 2.758, "one-shot HSE06": 2.521, "HSE06": 2.513}, {"member": "monoclinic (P2₁/c), (001)", "r²SCAN+rVV10": 2.039, "r²SCAN": 1.773, "PBEsol": 1.702, "LDA": 1.985, "one-shot HSE06": 1.621, "HSE06": 1.616}, {"member": "monoclinic (P2₁/c), (010)", "r²SCAN+rVV10": 1.817, "r²SCAN": 1.585, "PBEsol": 1.497, "LDA": 1.75, "one-shot HSE06": 1.456, "HSE06": 1.454}, {"member": "monoclinic (P2₁/c), (100)", "r²SCAN+rVV10": 2.202, "r²SCAN": 1.964, "PBEsol": 1.814, "LDA": 2.034, "one-shot HSE06": 1.825, "HSE06": 1.821}, {"member": "non-polar orthorhombic (Pbcn), (001)", "r²SCAN+rVV10": 2.022, "r²SCAN": 1.796, "PBEsol": 1.668, "LDA": 1.873, "one-shot HSE06": 1.652, "HSE06": 1.647}, {"member": "non-polar orthorhombic (Pbcn), (010)", "r²SCAN+rVV10": 1.743, "r²SCAN": 1.531, "PBEsol": 1.419, "LDA": 1.624, "one-shot HSE06": 1.414, "HSE06": 1.411}, {"member": "non-polar orthorhombic (Pbcn), (100)", "r²SCAN+rVV10": 2.347, "r²SCAN": 2.113, "PBEsol": 1.93, "LDA": 2.131, "one-shot HSE06": 1.946, "HSE06": 1.937}, {"member": "polar orthorhombic (Pca2₁), (001)", "note": "It has left its phase, as it was cut, and its middle fits the monoclinic (P2₁/c) crystal."}, {"member": "polar orthorhombic (Pca2₁), (010)", "note": "A film that we count as having left this phase is 0.14 J/m² lower in r²SCAN+rVV10. Any faces with which it leaves its phase are passed over, so its faces needn't be those that it has at other thicknesses.", "r²SCAN+rVV10": 2.33, "r²SCAN": 2.079, "PBEsol": 1.915, "LDA": 2.132, "one-shot HSE06": 1.933, "HSE06": 1.927}, {"member": "polar orthorhombic (Pca2₁), (100)", "r²SCAN+rVV10": 1.994, "r²SCAN": 1.709, "PBEsol": 1.638, "LDA": 1.915, "one-shot HSE06": 1.539, "HSE06": 1.533}, {"member": "polar orthorhombic (Pmn2₁), (010)", "note": "A film that we count as having left this phase is 0.04 J/m² lower in r²SCAN+rVV10. The levels' k-mesh misses the film's lowest empty level, so its electron affinity and gap aren't given.", "r²SCAN+rVV10": 1.276, "r²SCAN": 0.987, "PBEsol": 0.944, "LDA": 1.236, "one-shot HSE06": 0.8, "HSE06": 0.799}, {"member": "polar orthorhombic (Pmn2₁), (101)", "note": "It has left its phase, as it was cut."}, {"member": "tetragonal (P4₂/nmc), (001)", "r²SCAN+rVV10": 1.777, "r²SCAN": 1.487, "PBEsol": 1.447, "LDA": 1.755, "one-shot HSE06": 1.336, "HSE06": 1.332}, {"member": "tetragonal (P4₂/nmc), (110)", "note": "A film that we count as having left this phase is 0.70 J/m² lower in r²SCAN+rVV10. Any faces with which it leaves its phase are passed over, so its faces needn't be those that it has at other thicknesses.", "r²SCAN+rVV10": 2.15, "r²SCAN": 1.847, "PBEsol": 1.79, "LDA": 2.139, "one-shot HSE06": 1.697, "HSE06": 1.694}], "agreement": {"margin": 0.02, "all methods": {"on_each_member's_sign": {"agree": 15, "disagree": 0}, "on_each_pair's_order": {"agree": 91, "disagree": 7, "too_close_to_tell": 7}}, "r²SCAN against r²SCAN+rVV10": {"on_each_member's_sign": {"agree": 15, "disagree": 0}, "on_each_pair's_order": {"agree": 98, "disagree": 1, "too_close_to_tell": 6}, "mean_difference": -0.262, "mean_absolute_difference_as_percent_of_the_mean_size": 12.5, "mean_absolute_difference_in_changes_between_members_as_percent_of_their_mean_size": 8.0}, "PBEsol against r²SCAN+rVV10": {"on_each_member's_sign": {"agree": 15, "disagree": 0}, "on_each_pair's_order": {"agree": 98, "disagree": 1, "too_close_to_tell": 6}, "mean_difference": -0.378, "mean_absolute_difference_as_percent_of_the_mean_size": 18.0, "mean_absolute_difference_in_changes_between_members_as_percent_of_their_mean_size": 13.1}, "LDA against r²SCAN+rVV10": {"on_each_member's_sign": {"agree": 15, "disagree": 0}, "on_each_pair's_order": {"agree": 93, "disagree": 4, "too_close_to_tell": 8}, "mean_difference": -0.129, "mean_absolute_difference_as_percent_of_the_mean_size": 6.1, "mean_absolute_difference_in_changes_between_members_as_percent_of_their_mean_size": 21.4}, "one-shot HSE06 against r²SCAN+rVV10": {"on_each_member's_sign": {"agree": 15, "disagree": 0}, "on_each_pair's_order": {"agree": 98, "disagree": 2, "too_close_to_tell": 5}, "mean_difference": -0.418, "mean_absolute_difference_as_percent_of_the_mean_size": 19.9, "mean_absolute_difference_in_changes_between_members_as_percent_of_their_mean_size": 12.5}, "HSE06 against r²SCAN+rVV10": {"on_each_member's_sign": {"agree": 13, "disagree": 0}, "on_each_pair's_order": {"agree": 74, "disagree": 1, "too_close_to_tell": 3}, "mean_difference": -0.416, "mean_absolute_difference_as_percent_of_the_mean_size": 20.0, "mean_absolute_difference_in_changes_between_members_as_percent_of_their_mean_size": 11.5}}}, {"quantity": "the film's energy over the compound's usual crystal, in meV per cation", "methods_and_checks": ["Single points, in VASP unless another code is named, on r²SCAN+rVV10 structures that the learned potential PET-MAD searched, at 0 K with static nuclei. One-shot HSE06 is HSE06's energy and levels on r²SCAN+rVV10's orbitals, without self-consistency. r²SCAN+rVV10's bare surface energies, as means over Wulff shapes, against 17 measured on oxides, nearly all by calorimetry on powders: 28% off on average (our mark is 25%), and 7 are too large in size; the changes between them are 79% off (mark 50%), and 37 of 49 go the right way. This missed our marks. The measurements disagree too: monoclinic ZrO2 has 3.45 J/m² by its heat of solution (Radha et al., 2009), and 1.93 by that of adsorbing water (Drazin and Castro, 2015). r²SCAN+rVV10's shifts of the outer atoms, against 18 from diffraction on TiO2, Al2O3, MgO and ZnO: 64% off on average (our mark is 40%), and 12 are too large in size; 16 of 18 have the right sign. This missed our marks. A search with twice the effort, from another seed, found a lower form, by over 0.02 J/m², in 0 of 40 bare films that keep their phase. The largest gain was 0.00 J/m², or 0% of their mean surface energy. The records give the forms so found, but a film with no such start may have missed as much."], "members": [{"member": "antipolar orthorhombic (Pbca), (001)", "note": "It was cut through a plane of cations, which left at least one face grooved or stepped, with its outer plane only partly filled. Its layers here are equal groups of cations in order of their heights as cut, and one may span two planes.", "r²SCAN+rVV10": 472.5, "r²SCAN": 434.8, "PBEsol": 401.4, "LDA": 437.5, "one-shot HSE06": 412.6}, {"member": "antipolar orthorhombic (Pbca), (010)", "r²SCAN+rVV10": 461.6, "r²SCAN": 427.2, "PBEsol": 398.0, "LDA": 428.6, "one-shot HSE06": 402.4}, {"member": "antipolar orthorhombic (Pbca), (100)", "r²SCAN+rVV10": 510.3, "r²SCAN": 477.1, "PBEsol": 441.9, "LDA": 474.0, "one-shot HSE06": 458.2, "HSE06": 457.7}, {"member": "cubic (Fm-3m), (100)", "note": "It keeps its phase only while its symmetry is held.", "r²SCAN+rVV10": 793.1, "r²SCAN": 766.2, "PBEsol": 702.6, "LDA": 712.5, "one-shot HSE06": 737.6, "HSE06": 735.1}, {"member": "monoclinic (P2₁/c), (001)", "r²SCAN+rVV10": 419.4, "r²SCAN": 364.7, "PBEsol": 350.0, "LDA": 408.4, "one-shot HSE06": 333.4, "HSE06": 332.5}, {"member": "monoclinic (P2₁/c), (010)", "r²SCAN+rVV10": 373.5, "r²SCAN": 325.8, "PBEsol": 307.8, "LDA": 359.8, "one-shot HSE06": 299.3, "HSE06": 299.0}, {"member": "monoclinic (P2₁/c), (100)", "r²SCAN+rVV10": 467.3, "r²SCAN": 416.8, "PBEsol": 385.1, "LDA": 431.7, "one-shot HSE06": 387.4, "HSE06": 386.5}, {"member": "non-polar orthorhombic (Pbcn), (001)", "r²SCAN+rVV10": 561.5, "r²SCAN": 484.5, "PBEsol": 497.1, "LDA": 593.5, "one-shot HSE06": 425.9, "HSE06": 424.9}, {"member": "non-polar orthorhombic (Pbcn), (010)", "r²SCAN+rVV10": 467.2, "r²SCAN": 397.4, "PBEsol": 415.5, "LDA": 507.8, "one-shot HSE06": 346.7, "HSE06": 346.2}, {"member": "non-polar orthorhombic (Pbcn), (100)", "r²SCAN+rVV10": 664.3, "r²SCAN": 582.4, "PBEsol": 580.4, "LDA": 678.8, "one-shot HSE06": 516.4, "HSE06": 514.6}, {"member": "polar orthorhombic (Pca2₁), (001)", "note": "It has left its phase, as it was cut, and its middle fits the monoclinic (P2₁/c) crystal.", "r²SCAN+rVV10": 422.3, "r²SCAN": 370.0, "PBEsol": 353.1, "LDA": 407.3, "one-shot HSE06": 339.7, "HSE06": 338.8}, {"member": "polar orthorhombic (Pca2₁), (010)", "note": "A film that we count as having left this phase is 0.14 J/m² lower in r²SCAN+rVV10. Any faces with which it leaves its phase are passed over, so its faces needn't be those that it has at other thicknesses.", "r²SCAN+rVV10": 523.3, "r²SCAN": 488.7, "PBEsol": 453.4, "LDA": 486.4, "one-shot HSE06": 468.9, "HSE06": 468.2}, {"member": "polar orthorhombic (Pca2₁), (100)", "r²SCAN+rVV10": 437.8, "r²SCAN": 398.5, "PBEsol": 382.8, "LDA": 426.1, "one-shot HSE06": 375.3, "HSE06": 374.6}, {"member": "polar orthorhombic (Pmn2₁), (010)", "note": "A film that we count as having left this phase is 0.04 J/m² lower in r²SCAN+rVV10. The levels' k-mesh misses the film's lowest empty level, so its electron affinity and gap aren't given.", "r²SCAN+rVV10": 366.7, "r²SCAN": 323.6, "PBEsol": 305.0, "LDA": 349.8, "one-shot HSE06": 297.2, "HSE06": 296.3}, {"member": "polar orthorhombic (Pmn2₁), (101)", "note": "It has left its phase, as it was cut.", "r²SCAN+rVV10": 521.1, "r²SCAN": 470.0, "PBEsol": 450.2, "LDA": 509.0, "one-shot HSE06": 439.6, "HSE06": 438.3}, {"member": "tetragonal (P4₂/nmc), (001)", "r²SCAN+rVV10": 480.3, "r²SCAN": 442.3, "PBEsol": 421.7, "LDA": 462.7, "one-shot HSE06": 420.4, "HSE06": 418.9}, {"member": "tetragonal (P4₂/nmc), (110)", "note": "A film that we count as having left this phase is 0.70 J/m² lower in r²SCAN+rVV10. Any faces with which it leaves its phase are passed over, so its faces needn't be those that it has at other thicknesses.", "r²SCAN+rVV10": 564.0, "r²SCAN": 522.3, "PBEsol": 498.0, "LDA": 548.6, "one-shot HSE06": 499.8, "HSE06": 498.4}], "agreement": {"margin": 3.0, "all methods": {"on_each_member's_sign": {"agree": 17, "disagree": 0}, "on_each_pair's_order": {"agree": 117, "disagree": 14, "too_close_to_tell": 5}}, "r²SCAN against r²SCAN+rVV10": {"on_each_member's_sign": {"agree": 17, "disagree": 0}, "on_each_pair's_order": {"agree": 126, "disagree": 4, "too_close_to_tell": 6}, "mean_difference": -47.9, "mean_absolute_difference_as_percent_of_the_mean_size": 9.6, "mean_absolute_difference_in_changes_between_members_as_percent_of_their_mean_size": 15.5}, "PBEsol against r²SCAN+rVV10": {"on_each_member's_sign": {"agree": 17, "disagree": 0}, "on_each_pair's_order": {"agree": 128, "disagree": 2, "too_close_to_tell": 6}, "mean_difference": -68.4, "mean_absolute_difference_as_percent_of_the_mean_size": 13.7, "mean_absolute_difference_in_changes_between_members_as_percent_of_their_mean_size": 9.9}, "LDA against r²SCAN+rVV10": {"on_each_member's_sign": {"agree": 17, "disagree": 0}, "on_each_pair's_order": {"agree": 126, "disagree": 4, "too_close_to_tell": 6}, "mean_difference": -16.7, "mean_absolute_difference_as_percent_of_the_mean_size": 5.4, "mean_absolute_difference_in_changes_between_members_as_percent_of_their_mean_size": 26.8}, "one-shot HSE06 against r²SCAN+rVV10": {"on_each_member's_sign": {"agree": 17, "disagree": 0}, "on_each_pair's_order": {"agree": 124, "disagree": 7, "too_close_to_tell": 5}, "mean_difference": -79.1, "mean_absolute_difference_as_percent_of_the_mean_size": 15.8, "mean_absolute_difference_in_changes_between_members_as_percent_of_their_mean_size": 27.0}, "HSE06 against r²SCAN+rVV10": {"on_each_member's_sign": {"agree": 15, "disagree": 0}, "on_each_pair's_order": {"agree": 95, "disagree": 5, "too_close_to_tell": 5}, "mean_difference": -82.8, "mean_absolute_difference_as_percent_of_the_mean_size": 16.4, "mean_absolute_difference_in_changes_between_members_as_percent_of_their_mean_size": 26.4}}}, {"quantity": "the film's gap, in eV", "methods_and_checks": ["Single points, in VASP unless another code is named, on r²SCAN+rVV10 structures that the learned potential PET-MAD searched, at 0 K with static nuclei. One-shot HSE06 is HSE06's energy and levels on r²SCAN+rVV10's orbitals, without self-consistency. The crystals' ionisation energies in HSE06, one-shot or self-consistent, against 9 from photoemission on oxides and GaN: 7% off on average (our mark is 10%), and 3 are too large in size; the changes between them are 71% off (mark 50%), and 24 of 27 go the right way. This missed our marks. A search with twice the effort, from another seed, found a lower form, by over 0.02 J/m², in 0 of 40 bare films that keep their phase. The largest gain was 0.00 J/m², or 0% of their mean surface energy. The records give the forms so found, but a film with no such start may have missed as much. One-shot gaps are wider than self-consistent ones by 10% in TiO2, 32% in CeO2, and within 5% of them in our other compounds that had both."], "members": [{"member": "antipolar orthorhombic (Pbca), (001)", "note": "It was cut through a plane of cations, which left at least one face grooved or stepped, with its outer plane only partly filled. Its layers here are equal groups of cations in order of their heights as cut, and one may span two planes.", "r²SCAN+rVV10": 4.03, "one-shot HSE06": 5.23}, {"member": "antipolar orthorhombic (Pbca), (010)", "r²SCAN+rVV10": 3.96, "one-shot HSE06": 5.23}, {"member": "antipolar orthorhombic (Pbca), (100)", "r²SCAN+rVV10": 4.31, "one-shot HSE06": 5.49, "HSE06": 5.38}, {"member": "cubic (Fm-3m), (100)", "note": "It keeps its phase only while its symmetry is held.", "r²SCAN+rVV10": 2.54, "one-shot HSE06": 3.71, "HSE06": 3.59}, {"member": "monoclinic (P2₁/c), (001)", "r²SCAN+rVV10": 4.18, "one-shot HSE06": 5.39, "HSE06": 5.25}, {"member": "monoclinic (P2₁/c), (010)", "r²SCAN+rVV10": 4.32, "one-shot HSE06": 5.55, "HSE06": 5.45}, {"member": "monoclinic (P2₁/c), (100)", "r²SCAN+rVV10": 4.19, "one-shot HSE06": 5.38, "HSE06": 5.26}, {"member": "non-polar orthorhombic (Pbcn), (001)", "r²SCAN+rVV10": 4.13, "one-shot HSE06": 5.25, "HSE06": 5.14}, {"member": "non-polar orthorhombic (Pbcn), (010)", "r²SCAN+rVV10": 4.66, "one-shot HSE06": 5.91, "HSE06": 5.8}, {"member": "non-polar orthorhombic (Pbcn), (100)", "r²SCAN+rVV10": 4.53, "one-shot HSE06": 5.62, "HSE06": 5.54}, {"member": "polar orthorhombic (Pca2₁), (001)", "note": "It has left its phase, as it was cut, and its middle fits the monoclinic (P2₁/c) crystal.", "r²SCAN+rVV10": 4.23, "one-shot HSE06": 5.43, "HSE06": 5.3}, {"member": "polar orthorhombic (Pca2₁), (010)", "note": "A film that we count as having left this phase is 0.14 J/m² lower in r²SCAN+rVV10. Any faces with which it leaves its phase are passed over, so its faces needn't be those that it has at other thicknesses.", "r²SCAN+rVV10": 4.31, "one-shot HSE06": 5.49, "HSE06": 5.39}, {"member": "polar orthorhombic (Pca2₁), (100)", "r²SCAN+rVV10": 4.29, "one-shot HSE06": 5.53, "HSE06": 5.41}, {"member": "polar orthorhombic (Pmn2₁), (010)", "note": "A film that we count as having left this phase is 0.04 J/m² lower in r²SCAN+rVV10. The levels' k-mesh misses the film's lowest empty level, so its electron affinity and gap aren't given."}, {"member": "polar orthorhombic (Pmn2₁), (101)", "note": "It has left its phase, as it was cut.", "r²SCAN+rVV10": 4.22, "one-shot HSE06": 5.48, "HSE06": 5.33}, {"member": "tetragonal (P4₂/nmc), (001)", "r²SCAN+rVV10": 4.21, "one-shot HSE06": 5.48, "HSE06": 5.36}, {"member": "tetragonal (P4₂/nmc), (110)", "note": "A film that we count as having left this phase is 0.70 J/m² lower in r²SCAN+rVV10. Any faces with which it leaves its phase are passed over, so its faces needn't be those that it has at other thicknesses.", "r²SCAN+rVV10": 4.1, "one-shot HSE06": 5.34, "HSE06": 5.22}], "agreement": {"margin": 0.05, "all methods": {"on_each_member's_sign": {"agree": 16, "disagree": 0}, "on_each_pair's_order": {"agree": 91, "disagree": 0, "too_close_to_tell": 29}}, "one-shot HSE06 against r²SCAN+rVV10": {"on_each_member's_sign": {"agree": 16, "disagree": 0}, "on_each_pair's_order": {"agree": 91, "disagree": 0, "too_close_to_tell": 29}, "mean_difference": 1.21, "mean_absolute_difference_as_percent_of_the_mean_size": 29.1, "mean_absolute_difference_in_changes_between_members_as_percent_of_their_mean_size": 15.2}, "HSE06 against r²SCAN+rVV10": {"on_each_member's_sign": {"agree": 14, "disagree": 0}, "on_each_pair's_order": {"agree": 67, "disagree": 0, "too_close_to_tell": 24}, "mean_difference": 1.09, "mean_absolute_difference_as_percent_of_the_mean_size": 26.1, "mean_absolute_difference_in_changes_between_members_as_percent_of_their_mean_size": 13.1}}}, {"quantity": "the crystal's ionisation energy through the film's faces, as their mean, in eV", "methods_and_checks": ["Single points, in VASP unless another code is named, on r²SCAN+rVV10 structures that the learned potential PET-MAD searched, at 0 K with static nuclei. One-shot HSE06 is HSE06's energy and levels on r²SCAN+rVV10's orbitals, without self-consistency. The crystals' ionisation energies in HSE06, one-shot or self-consistent, against 9 from photoemission on oxides and GaN: 7% off on average (our mark is 10%), and 3 are too large in size; the changes between them are 71% off (mark 50%), and 24 of 27 go the right way. This missed our marks. A search with twice the effort, from another seed, found a lower form, by over 0.02 J/m², in 0 of 40 bare films that keep their phase. The largest gain was 0.00 J/m², or 0% of their mean surface energy. The records give the forms so found, but a film with no such start may have missed as much. One-shot gaps are wider than self-consistent ones by 10% in TiO2, 32% in CeO2, and within 5% of them in our other compounds that had both."], "members": [{"member": "antipolar orthorhombic (Pbca), (001)", "note": "It was cut through a plane of cations, which left at least one face grooved or stepped, with its outer plane only partly filled. Its layers here are equal groups of cations in order of their heights as cut, and one may span two planes.", "r²SCAN+rVV10": 7.89, "one-shot HSE06": 8.64}, {"member": "antipolar orthorhombic (Pbca), (010)", "r²SCAN+rVV10": 9.3, "one-shot HSE06": 10.06}, {"member": "antipolar orthorhombic (Pbca), (100)", "r²SCAN+rVV10": 7.97, "one-shot HSE06": 8.73, "HSE06": 8.72}, {"member": "cubic (Fm-3m), (100)", "note": "It keeps its phase only while its symmetry is held.", "r²SCAN+rVV10": 8.14, "one-shot HSE06": 8.84, "HSE06": 8.88}, {"member": "monoclinic (P2₁/c), (001)", "r²SCAN+rVV10": 7.75, "one-shot HSE06": 8.49, "HSE06": 8.47}, {"member": "monoclinic (P2₁/c), (010)", "r²SCAN+rVV10": 8.26, "one-shot HSE06": 8.99, "HSE06": 9.01}, {"member": "monoclinic (P2₁/c), (100)", "r²SCAN+rVV10": 7.93, "one-shot HSE06": 8.67, "HSE06": 8.67}, {"member": "non-polar orthorhombic (Pbcn), (001)", "r²SCAN+rVV10": 7.67, "one-shot HSE06": 8.42, "HSE06": 8.4}, {"member": "non-polar orthorhombic (Pbcn), (010)", "r²SCAN+rVV10": 7.82, "one-shot HSE06": 8.56, "HSE06": 8.53}, {"member": "non-polar orthorhombic (Pbcn), (100)", "r²SCAN+rVV10": 8.15, "one-shot HSE06": 8.88, "HSE06": 8.88}, {"member": "polar orthorhombic (Pca2₁), (001)", "note": "It has left its phase, as it was cut, and its middle fits the monoclinic (P2₁/c) crystal."}, {"member": "polar orthorhombic (Pca2₁), (010)", "note": "A film that we count as having left this phase is 0.14 J/m² lower in r²SCAN+rVV10. Any faces with which it leaves its phase are passed over, so its faces needn't be those that it has at other thicknesses.", "r²SCAN+rVV10": 7.82, "one-shot HSE06": 8.58, "HSE06": 8.57}, {"member": "polar orthorhombic (Pca2₁), (100)", "r²SCAN+rVV10": 8.04, "one-shot HSE06": 8.79, "HSE06": 8.79}, {"member": "polar orthorhombic (Pmn2₁), (010)", "note": "A film that we count as having left this phase is 0.04 J/m² lower in r²SCAN+rVV10. The levels' k-mesh misses the film's lowest empty level, so its electron affinity and gap aren't given.", "r²SCAN+rVV10": 8.39, "one-shot HSE06": 9.15, "HSE06": 9.17}, {"member": "polar orthorhombic (Pmn2₁), (101)", "note": "It has left its phase, as it was cut."}, {"member": "tetragonal (P4₂/nmc), (001)", "r²SCAN+rVV10": 8.35, "one-shot HSE06": 9.06, "HSE06": 9.09}, {"member": "tetragonal (P4₂/nmc), (110)", "note": "A film that we count as having left this phase is 0.70 J/m² lower in r²SCAN+rVV10. Any faces with which it leaves its phase are passed over, so its faces needn't be those that it has at other thicknesses.", "r²SCAN+rVV10": 8.16, "one-shot HSE06": 8.88, "HSE06": 8.9}], "agreement": {"margin": 0.05, "all methods": {"on_each_member's_sign": {"agree": 15, "disagree": 0}, "on_each_pair's_order": {"agree": 97, "disagree": 0, "too_close_to_tell": 8}}, "one-shot HSE06 against r²SCAN+rVV10": {"on_each_member's_sign": {"agree": 15, "disagree": 0}, "on_each_pair's_order": {"agree": 97, "disagree": 0, "too_close_to_tell": 8}, "mean_difference": 0.74, "mean_absolute_difference_as_percent_of_the_mean_size": 9.1, "mean_absolute_difference_in_changes_between_members_as_percent_of_their_mean_size": 5.4}, "HSE06 against r²SCAN+rVV10": {"on_each_member's_sign": {"agree": 13, "disagree": 0}, "on_each_pair's_order": {"agree": 72, "disagree": 0, "too_close_to_tell": 6}, "mean_difference": 0.741, "mean_absolute_difference_as_percent_of_the_mean_size": 9.2, "mean_absolute_difference_in_changes_between_members_as_percent_of_their_mean_size": 6.8}}}, {"quantity": "the mean surface stress, in N/m", "methods_and_checks": ["Single points, in VASP unless another code is named, on r²SCAN+rVV10 structures that the learned potential PET-MAD searched, at 0 K with static nuclei. One-shot HSE06 is HSE06's energy and levels on r²SCAN+rVV10's orbitals, without self-consistency. It hasn't been checked against measurements. A search with twice the effort, from another seed, found a lower form, by over 0.02 J/m², in 0 of 40 bare films that keep their phase. The largest gain was 0.00 J/m², or 0% of their mean surface energy. The records give the forms so found, but a film with no such start may have missed as much."], "members": [{"member": "antipolar orthorhombic (Pbca), (001)", "note": "It was cut through a plane of cations, which left at least one face grooved or stepped, with its outer plane only partly filled. Its layers here are equal groups of cations in order of their heights as cut, and one may span two planes.", "r²SCAN+rVV10": 0.09}, {"member": "antipolar orthorhombic (Pbca), (010)", "r²SCAN+rVV10": -3.37}, {"member": "antipolar orthorhombic (Pbca), (100)", "r²SCAN+rVV10": -0.68}, {"member": "cubic (Fm-3m), (100)", "note": "It keeps its phase only while its symmetry is held.", "r²SCAN+rVV10": -4.01}, {"member": "monoclinic (P2₁/c), (001)", "r²SCAN+rVV10": 3.6}, {"member": "monoclinic (P2₁/c), (010)", "r²SCAN+rVV10": 3.01}, {"member": "monoclinic (P2₁/c), (100)", "r²SCAN+rVV10": 0.23}, {"member": "non-polar orthorhombic (Pbcn), (001)", "r²SCAN+rVV10": 0.1}, {"member": "non-polar orthorhombic (Pbcn), (010)", "r²SCAN+rVV10": 2.25}, {"member": "non-polar orthorhombic (Pbcn), (100)", "r²SCAN+rVV10": -2.1}, {"member": "polar orthorhombic (Pca2₁), (001)", "note": "It has left its phase, as it was cut, and its middle fits the monoclinic (P2₁/c) crystal."}, {"member": "polar orthorhombic (Pca2₁), (010)", "note": "A film that we count as having left this phase is 0.14 J/m² lower in r²SCAN+rVV10. Any faces with which it leaves its phase are passed over, so its faces needn't be those that it has at other thicknesses.", "r²SCAN+rVV10": -0.51}, {"member": "polar orthorhombic (Pca2₁), (100)", "r²SCAN+rVV10": 1.24}, {"member": "polar orthorhombic (Pmn2₁), (010)", "note": "A film that we count as having left this phase is 0.04 J/m² lower in r²SCAN+rVV10. The levels' k-mesh misses the film's lowest empty level, so its electron affinity and gap aren't given.", "r²SCAN+rVV10": 1.52}, {"member": "polar orthorhombic (Pmn2₁), (101)", "note": "It has left its phase, as it was cut."}, {"member": "tetragonal (P4₂/nmc), (001)", "r²SCAN+rVV10": 2.15}, {"member": "tetragonal (P4₂/nmc), (110)", "note": "A film that we count as having left this phase is 0.70 J/m² lower in r²SCAN+rVV10. Any faces with which it leaves its phase are passed over, so its faces needn't be those that it has at other thicknesses.", "r²SCAN+rVV10": 4.91}]}, {"quantity": "the vacuum's level beside the polarisation's negative face, over that beside its positive one, in eV", "methods_and_checks": ["Single points, in VASP unless another code is named, on r²SCAN+rVV10 structures that the learned potential PET-MAD searched, at 0 K with static nuclei. One-shot HSE06 is HSE06's energy and levels on r²SCAN+rVV10's orbitals, without self-consistency. It hasn't been checked against measurements. A search with twice the effort, from another seed, found a lower form, by over 0.02 J/m², in 0 of 40 bare films that keep their phase. The largest gain was 0.00 J/m², or 0% of their mean surface energy. The records give the forms so found, but a film with no such start may have missed as much."], "members": [{"member": "polar orthorhombic (Pca2₁), (001)", "note": "It has left its phase, as it was cut, and its middle fits the monoclinic (P2₁/c) crystal.", "r²SCAN+rVV10": 0.0, "r²SCAN": 0.0, "PBEsol": 0.0, "LDA": 0.0}, {"member": "polar orthorhombic (Pmn2₁), (101)", "note": "It has left its phase, as it was cut.", "r²SCAN+rVV10": -0.09, "r²SCAN": -0.09, "PBEsol": -0.06, "LDA": -0.05}], "agreement": {"margin": 0.05, "all methods": {"on_each_member's_sign": {"agree": 0, "disagree": 0, "too_close_to_tell": 2}, "on_each_pair's_order": {"agree": 0, "disagree": 0, "too_close_to_tell": 1}}, "r²SCAN against r²SCAN+rVV10": {"on_each_member's_sign": {"agree": 1, "disagree": 0, "too_close_to_tell": 1}, "on_each_pair's_order": {"agree": 1, "disagree": 0}, "mean_difference": 0.0, "mean_absolute_difference_as_percent_of_the_mean_size": null, "mean_absolute_difference_in_changes_between_members_as_percent_of_their_mean_size": 0.0}, "PBEsol against r²SCAN+rVV10": {"on_each_member's_sign": {"agree": 1, "disagree": 0, "too_close_to_tell": 1}, "on_each_pair's_order": {"agree": 1, "disagree": 0}, "mean_difference": 0.015, "mean_absolute_difference_as_percent_of_the_mean_size": null, "mean_absolute_difference_in_changes_between_members_as_percent_of_their_mean_size": 33.3}, "LDA against r²SCAN+rVV10": {"on_each_member's_sign": {"agree": 0, "disagree": 0, "too_close_to_tell": 2}, "on_each_pair's_order": {"agree": 0, "disagree": 0, "too_close_to_tell": 1}, "mean_difference": 0.02, "mean_absolute_difference_as_percent_of_the_mean_size": null, "mean_absolute_difference_in_changes_between_members_as_percent_of_their_mean_size": 44.4}}}, {"quantity": "the polar shift in the film's middle, as a percentage of the crystal's", "methods_and_checks": ["Single points, in VASP unless another code is named, on r²SCAN+rVV10 structures that the learned potential PET-MAD searched, at 0 K with static nuclei. One-shot HSE06 is HSE06's energy and levels on r²SCAN+rVV10's orbitals, without self-consistency. It hasn't been checked against measurements. A search with twice the effort, from another seed, found a lower form, by over 0.02 J/m², in 0 of 40 bare films that keep their phase. The largest gain was 0.00 J/m², or 0% of their mean surface energy. The records give the forms so found, but a film with no such start may have missed as much."], "members": [{"member": "polar orthorhombic (Pca2₁), (001)", "note": "It has left its phase, as it was cut, and its middle fits the monoclinic (P2₁/c) crystal."}, {"member": "polar orthorhombic (Pca2₁), (010)", "note": "A film that we count as having left this phase is 0.14 J/m² lower in r²SCAN+rVV10. Any faces with which it leaves its phase are passed over, so its faces needn't be those that it has at other thicknesses.", "r²SCAN+rVV10": 102.0}, {"member": "polar orthorhombic (Pca2₁), (100)", "r²SCAN+rVV10": 93.0}, {"member": "polar orthorhombic (Pmn2₁), (010)", "note": "A film that we count as having left this phase is 0.04 J/m² lower in r²SCAN+rVV10. The levels' k-mesh misses the film's lowest empty level, so its electron affinity and gap aren't given.", "r²SCAN+rVV10": 99.0}, {"member": "polar orthorhombic (Pmn2₁), (101)", "note": "It has left its phase, as it was cut."}]}]}